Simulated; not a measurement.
{"material": "amorphous Al₅₅Ge₄₀Si₅ oxide", "family": "silicate glasses and oxynitrides", "design": {"base": "Al", "second": "Ge", "second_percent": 40, "third": "Si", "third_percent": 5, "fourth": null, "fourth_percent": 0, "nitrogen": 0}, "nominal_atomic_percent": {"Al": 20.18, "Ge": 14.68, "O": 63.3, "Si": 1.83}, "method": "One cell of this glass, which learned potentials quenched from the melt and DFT then relaxed. One cell's values scatter about the glass's. Springs kept the hot anions from pairing. So fast a quench leaves more disorder than a real glass has, and the composition may really crystallise or unmix. VASP then calculated the cells in r²SCAN+rVV10 at one k-point, without spin. A learned potential proposes how the ions follow a strain or a field, and directions in which it slides are pinned. That can leave one cell's modulus a fifth too high. The moduli are Voigt's averages, an upper bound. Neighbours are counted within 1.32 times the cation's usual distance to its three nearest anions, and their means are over the cations. The mean bond length averages each kind of bond's median. The formation energy is from the elements' crystals and molecules, with no correction. The electrons' responses are plain r²SCAN's. The spectrum is of independent electrons on a finer mesh, with the empty bands raised by HSE06's shift. Tauc's line is fitted where α is 30,000 to 200,000 per cm, and no gap is given where it ends well below the cells' lowest transitions. The index is at 633 nm, from ε∞ in a finite field, with that spectrum's dispersion.", "check_against_measurements": {"summary": "Against measurements on dense films and bulk glasses of oxides and oxynitrides, this method's mean error, and its root-mean-square error in a change, were: density 1% low and 5% (45 cases); Young's modulus 18% low and 21% (29 cases); index 1% high and 3% (34 cases); dielectric constant κ 3% low and 37% (76 cases); Tauc gap 13% low and 23% (31 cases, and 1 with no value). Over amorphous materials of all sorts, they were 1% high and 2% for 50 bond lengths, and 1% high and 13% for 53 coordination numbers. No formation energy or thermal conductivity was compared.", "properties": {"density": {"bar": "met", "least_change_taken_as_resolved": "12%"}, "Young's modulus": {"bar": "missed, with an error in a change of 21% (23% among films), against a bar of 11% and 64% for predicting no change", "least_change_taken_as_resolved": "26%"}, "refractive index": {"bar": "missed, with an error in a change of 4.1% among films, against a bar of 3.5% and 19% for predicting no change", "least_change_taken_as_resolved": "7%"}, "dielectric constant κ": {"bar": "missed, with an error in a change of 37% (45% among films), against a bar of 15% and 90% for predicting no change", "least_change_taken_as_resolved": "57%"}, "Tauc gap": {"bar": "missed, with an error in a change of 23%, against a bar of 9% and 39% for predicting no change", "least_change_taken_as_resolved": "26%"}, "mean bond length": {"bar": "missed, with an error in a change of 2.7% among films, against a bar of 2% and 22% for predicting no change", "least_change_taken_as_resolved": "4%"}, "mean coordination number": {"bar": "missed, with an error in a change of 13% (15% among films), against a bar of 10% and 69% for predicting no change", "least_change_taken_as_resolved": "17%"}}}, "atoms_in_the_cell": {"Al": 20, "Ge": 15, "O": 64, "Si": 2}, "density_g_per_cm3": 3.672, "youngs_modulus_gpa": 98.481, "mean_coordination": 4.568, "mean_bond_length_angstrom": 1.804, "formation_energy_ev_per_atom": -2.524, "static_dielectric_constant": 8.13, "refractive_index": 1.7, "tauc_gap_ev": 4.604, "bulk_modulus_gpa": 63.191, "shear_modulus_gpa": 39.702, "electronic_dielectric_constant": 2.835, "hse06_gap_between_levels_at_gamma_ev": 4.539, "failures": [], "structure_from_the_learned_potential": {"cubic_cell_side_angstrom": 10.757, "positions_angstrom": {"Al": [[4.924, 9.457, 3.592], [8.826, 3.826, 5.583], [4.395, 4.944, 9.79], [9.452, 9.04, 5.572], [8.644, 1.025, 6.923], [6.127, 7.798, 5.925], [10.7, 4.326, 3.107], [1.589, 1.161, 10.15], [2.134, 4.268, 8.534], [0.664, 10.713, 5.206], [5.537, 3.697, 1.151], [10.3, 8.139, 1.027], [7.451, 9.469, 8.047], [5.683, 5.493, 7.177], [5.277, 7.99, 8.949], [6.121, 3.095, 5.776], [2.154, 7.263, 9.908], [4.394, 1.827, 8.58], [9.993, 2.829, 9.446], [0.377, 5.06, 6.401]], "Ge": [[2.926, 5.639, 1.979], [1.012, 2.127, 7.261], [2.751, 9.607, 8.204], [1.419, 1.681, 2.788], [2.377, 8.684, 2.029], [1.385, 7.792, 6.586], [8.835, 6.574, 7.226], [9.409, 10.703, 10.201], [5.276, 0.273, 6.49], [3.701, 5.728, 5.191], [3.856, 0.552, 0.833], [6.713, 9.749, 0.507], [4.42, 1.794, 3.333], [7.633, 8.026, 2.949], [10.365, 5.759, 9.632]], "O": [[4.758, 4.473, 5.918], [6.238, 8.551, 4.411], [0.719, 8.34, 2.297], [3.81, 3.602, 8.691], [5.904, 8.671, 7.443], [10.488, 4.18, 4.927], [3.404, 1.338, 10.014], [8.045, 0.106, 0.534], [10.331, 4.248, 10.422], [0.659, 5.304, 8.254], [10.491, 6.808, 6.362], [4.179, 0.024, 7.918], [9.188, 5.081, 2.764], [6.345, 9.103, 2.124], [8.82, 8.423, 4.141], [1.379, 5.092, 2.426], [1.089, 0.172, 3.561], [5.98, 4.089, 10.228], [8.588, 8.449, 7.026], [8.944, 6.572, 8.988], [6.828, 4.002, 2.155], [8.616, 8.02, 1.454], [8.295, 2.941, 9.37], [2.718, 9.834, 0.76], [7.029, 0.02, 6.828], [1.36, 7.97, 8.377], [0.44, 6.914, 10.675], [7.44, 4.398, 4.677], [9.658, 0.075, 5.756], [2.817, 2.426, 3.644], [10.046, 2.127, 7.615], [7.902, 2.397, 6.068], [9.245, 4.825, 6.961], [5.004, 1.99, 6.747], [2.048, 1.442, 1.158], [2.841, 7.163, 1.003], [3.876, 5.627, 3.478], [1.312, 2.66, 9.023], [10.399, 9.39, 10.578], [0.021, 2.645, 2.695], [5.262, 6.221, 8.797], [6.93, 6.434, 3.064], [5.24, 10.51, 0.088], [0.493, 8.977, 5.557], [6.514, 4.004, 7.644], [6.039, 1.78, 9.116], [7.13, 6.447, 6.58], [10.469, 1.341, 10.335], [3.604, 8.415, 9.341], [6.771, 8.774, 9.714], [4.275, 0.148, 2.631], [1.654, 3.713, 6.781], [1.552, 10.711, 8.816], [2.756, 5.641, 9.546], [1.648, 0.963, 6.22], [5.741, 2.315, 4.232], [2.042, 6.141, 5.851], [4.667, 6.85, 6.144], [4.716, 2.208, 1.555], [3.49, 8.466, 3.326], [8.703, 10.691, 8.56], [2.807, 8.912, 6.579], [4.657, 10.54, 4.995], [4.123, 4.825, 0.905]], "Si": [[7.629, 4.971, 3.122], [6.782, 3.185, 9.061]]}}, "structure_relaxed_by_dft": {"cubic_cell_side_angstrom": 10.7, "positions_angstrom": {"Al": [[4.859, 9.388, 3.545], [8.821, 3.795, 5.557], [4.391, 4.933, 9.758], [9.378, 8.989, 5.511], [8.645, 1.012, 6.899], [6.063, 7.741, 5.918], [10.671, 4.334, 3.098], [1.578, 1.193, 10.158], [2.119, 4.23, 8.533], [0.656, 10.636, 5.082], [5.551, 3.68, 1.154], [10.175, 8.091, 1.004], [7.422, 9.412, 8.008], [5.649, 5.448, 7.166], [5.232, 7.98, 8.923], [6.137, 3.078, 5.745], [2.128, 7.257, 9.867], [4.389, 1.821, 8.52], [9.994, 2.812, 9.43], [0.412, 4.965, 6.41]], "Ge": [[2.94, 5.667, 1.965], [1.096, 1.915, 7.343], [2.689, 9.575, 8.1], [1.441, 1.709, 2.784], [2.262, 8.722, 2.022], [1.354, 7.738, 6.509], [8.793, 6.522, 7.186], [9.339, 10.661, 10.174], [5.269, 0.26, 6.439], [3.685, 5.659, 5.178], [3.849, 0.572, 0.811], [6.684, 9.667, 0.521], [4.428, 1.763, 3.335], [7.516, 7.962, 2.941], [10.277, 5.72, 9.611]], "O": [[4.764, 4.422, 5.884], [6.145, 8.445, 4.384], [0.623, 8.288, 2.293], [3.807, 3.585, 8.668], [5.85, 8.654, 7.407], [10.464, 4.169, 4.908], [3.38, 1.292, 9.919], [7.975, 0.135, 0.565], [10.21, 4.237, 10.445], [0.66, 5.289, 8.251], [10.454, 6.738, 6.346], [4.127, 0.032, 7.834], [9.177, 5.126, 2.754], [6.242, 9.053, 2.135], [8.741, 8.312, 4.108], [1.409, 5.063, 2.402], [1.122, 0.124, 3.431], [5.984, 4.071, 10.177], [8.546, 8.396, 6.979], [8.865, 6.545, 8.956], [6.89, 3.91, 2.119], [8.468, 8.038, 1.403], [8.291, 2.876, 9.297], [2.57, 9.87, 0.718], [7.019, 0.009, 6.775], [1.336, 8.046, 8.325], [0.422, 6.899, 10.619], [7.44, 4.383, 4.654], [9.608, 0.066, 5.68], [2.84, 2.436, 3.658], [10.052, 2.039, 7.623], [7.9, 2.378, 6.049], [9.211, 4.766, 6.961], [5.018, 1.979, 6.712], [2.094, 1.565, 1.158], [2.812, 7.192, 0.992], [3.893, 5.624, 3.465], [1.269, 2.703, 9.111], [10.333, 9.33, 10.494], [0.014, 2.639, 2.728], [5.244, 6.21, 8.773], [6.839, 6.353, 2.975], [5.18, 10.373, 0.07], [0.472, 8.904, 5.453], [6.497, 3.969, 7.613], [6.015, 1.747, 9.102], [7.082, 6.402, 6.549], [10.419, 1.327, 10.365], [3.554, 8.415, 9.283], [6.757, 8.712, 9.659], [4.216, 0.137, 2.596], [1.644, 3.592, 6.841], [1.51, 0.18, 8.575], [2.748, 5.632, 9.514], [1.644, 0.978, 6.025], [5.772, 2.304, 4.191], [2.029, 6.053, 5.842], [4.615, 6.788, 6.163], [4.734, 2.187, 1.539], [3.389, 8.444, 3.303], [8.66, 10.627, 8.524], [2.79, 8.849, 6.48], [4.658, 10.523, 4.918], [4.157, 4.842, 0.916]], "Si": [[7.619, 4.932, 3.089], [6.777, 3.147, 9.026]]}}, "run_times": ["melt and quench on the learned potential PET-MAD-S 1.6, 6 runs (98 to 101 atoms): 3,517 to 4,672 s each on 4 vCPUs (AMD EPYC, Intel Xeon).", "r²SCAN+rVV10 relaxation in VASP, 6 runs (98 to 101 atoms): 454 to 1,153 s each on 16 vCPUs (AMD EPYC, Intel Xeon).", "r²SCAN response to a field in VASP, 4 runs (98 to 101 atoms): 627 to 1,432 s each on 16 vCPUs (AMD EPYC, Intel Xeon).", "r²SCAN+rVV10 force constants in VASP, 4 runs (98 to 101 atoms): 671 to 963 s each on 16 vCPUs (AMD EPYC, Intel Xeon).", "r²SCAN+rVV10 elastic constants in VASP, 6 runs (98 to 101 atoms): 1,191 to 2,549 s each on 16 vCPUs (AMD EPYC, Intel Xeon).", "HSE06 levels in VASP, 4 runs (98 to 101 atoms): 149 to 208 s each on 16 vCPUs (AMD EPYC, Intel Xeon).", "r²SCAN optical spectrum in VASP, 4 runs (98 to 101 atoms): 428 to 533 s each on 16 vCPUs (AMD EPYC, Intel Xeon)."]}